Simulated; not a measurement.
{"formula": "ZnWO4", "space_group": "P2/c", "property": "the elastic constants, and the bulk, shear and Young's moduli", "method": {"name": "small strains, starting from the crystal as relaxed in RPBE", "program": "our DFT code", "run_in": "RPBE", "as_run": ["Our DFT code strained the relaxed crystal, in RPBE."], "by_quantity": ["bulk modulus: RPBE, Hill's mean"], "in_general": "The cell is strained slightly along each independent direction, its atoms are relaxed, and the elastic constants are read from the stresses, in the ground state's own method and magnetic order. The moduli are Hill's means for a dense polycrystal at 0 K. They say how a perfect crystal gives at first, and nothing of when it yields or breaks. Our DFT code, VASP or ABINIT gives the forces and stresses, and our own scripts fit the constants to them. Outside our DFT code they also relax the atoms, and they correct VASP's stress for its cutoff."}, "notes": ["Our DFT code strained the relaxed crystal, in RPBE."], "caution": "Some of these results are doubtful; see the notes after them.", "structure": {"cell": {"a": 4.92, "b": 7.512, "c": 4.86, "beta": 95.91}, "sites": [["Zn", "2e", 0, 0.2988, 0.25], ["W", "2f", 0.5, 0.653, 0.25], ["O", "4g", 0.2629, 0.2017, 0.5572], ["O", "4g", 0.2821, 0.421, 0.0351]], "relaxed_in": "RPBE", "starting_structure": "a measured one from the Crystallography Open Database"}, "values": {"bulk_modulus_in_GPa": 27, "shear_modulus_in_GPa": 17, "Young's_modulus_in_GPa": 42}, "notes_on_the_results": {"notes": ["Elastic constants in GPa (atoms relaxed under strains of about 1%, x along a and y in the plane of a and b): C₁₁ = 134, C₁₂ = 1.9, C₁₃ = 56.3, C₂₂ = 5.3, C₂₃ = 4.8, C₃₃ = 173, C₄₄ = 4.9, C₅₅ = 55.2, C₆₆ = 2.5, C₁₅ = 17.8, C₂₅ = 1.6, C₃₅ = 14.6, C₄₆ = 1.4.", "A polycrystal, by Hill's mean: bulk modulus 26.9 GPa, shear modulus 17.0 GPa, Young's modulus 42.0 GPa, Poisson's ratio 0.24. The crystal is so anisotropic that the mean is only a rough guide, since Reuss's and Voigt's bounds put the bulk modulus between 5.1 and 48.6 GPa and the shear modulus between 4.8 and 29.1 GPa."]}, "run_times": {"this_calculation": ["Our DFT code, RPBE relaxation in a fixed cell for the elastic constants, 5 runs (12 atoms, 100 k-points): from 6 s (1 step) to 2.5 min (7 steps) on 4 vCPUs (Intel Xeon), summing to 4.1 min.", "Our DFT code, RPBE relaxation in a fixed cell for the elastic constants, 4 runs (12 atoms, 100 k-points): from 16 s (7 steps) to 19 s (8 steps) on 16 vCPUs (Intel Xeon), summing to 71 s.", "Together these used 35 vCPU-minutes."]}}